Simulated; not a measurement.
{"formula": "NaTbSe2", "space_group": "R-3m", "property": "Seebeck coefficient against doping and temperature", "of": {"carriers": "electrons"}, "method": {"name": "Boltzmann equation at a constant relaxation time, on r²SCAN's bands with spin–orbit coupling and without rVV10", "program": "VASP 6.6.1 and BoltzTraP2 26.3.1", "known_error": "In our only tests with gaps over 1 eV in r²SCAN, on three oxides and TiCoSb, whose gaps reach 2.2 eV, it fell short of all 14 measured coefficients, typically by a third."}, "notes": ["The bands are VASP's, with its own PAW files, since our DFT code can't give spin–orbit coupling with the PAW files that we made to hold 4f in the core. So their gap without the coupling can differ from the ground state's.", "BoltzTraP2 interpolated the bands from 299 k-points that symmetry leaves distinct, and misses further points near the edges by about 1 meV.", "Each mass is that of one parabolic band with as many electrons and the same conductivity or Seebeck coefficient.", "The values without an axis are for grains of all orientations side by side.", "While one sign of carrier conducts, the coefficient depends on how the relaxation time changes with energy, and not on its length. The second set of values has scattering in proportion to the density of states, which in doped crystals missed measurements by more, nearly always falling short, and sometimes had the wrong sign.", "The highest power factor is sought among the dopings of 10¹⁷ to 10²¹ per cm³ that give the coefficient the carriers' own sign, and leave the Fermi level within 0.5 eV of the gap.", "Doping only moves the Fermi level in the static crystal's bands, which is crude at 10²¹ per cm³. Phonon drag and polarons are left out, and whether the crystal can be so doped or so heated isn't calculated.", "The remaining notes are on the crystal's structure and ground state.", "Tb is calculated as trivalent, with its 4f electrons held in the core, so their moment and levels are left out. Its PAW file is pslibrary's, regenerated with an added f projector that was set by agreement with VASP.", "The gap in r²SCAN+rVV10 is usually too narrow, but the 4f levels that are left out, above all Pr's and Tb's, can really lie inside a wide gap, and make the real one narrower still."], "structure": {"cell": {"a": 4.122, "c": 20.594}, "sites": [["Na", "3a", 0, 0, 0], ["Tb", "3b", 0, 0, 0.5], ["Se", "6c", 0, 0, 0.2446]], "relaxed_in": "r²SCAN+rVV10", "starting_structure": "a calculated one from the Materials Project"}, "values": {"net_doping_per_cm3": [1e+18, 1e+19, 1e+20, 1e+21], "seebeck_coefficient_microvolt_per_K": {"300 K": [-525, -329, -148, -40], "600 K": [-617, -419, -228, -79], "900 K": [-672, -474, -280, -114]}, "seebeck_coefficient_with_scattering_by_density_of_states_microvolt_per_K": {"300 K": [-474, -279, -109, -19], "600 K": [-565, -367, -179, -41], "900 K": [-616, -418, -225, -65]}, "seebeck_coefficient_by_axis_microvolt_per_K": {"a": {"300 K": [-526, -330, -149, -42], "600 K": [-619, -421, -230, -83], "900 K": [-676, -478, -284, -120]}, "c": {"300 K": [-523, -326, -145, -35], "600 K": [-610, -413, -221, -66], "900 K": [-659, -461, -266, -92]}}, "conductivity_over_relaxation_time_1e18_per_ohm_m_s": {"300 K": [0.057, 0.57, 5.6, 49], "600 K": [0.054, 0.54, 5.3, 48], "900 K": [0.051, 0.51, 5.1, 46]}, "conductivity_over_relaxation_time_by_axis_1e18_per_ohm_m_s": {"a": {"300 K": [0.064, 0.64, 6.3, 57], "600 K": [0.062, 0.62, 6.1, 56], "900 K": [0.059, 0.59, 5.9, 55]}, "c": {"300 K": [0.043, 0.43, 4.1, 33], "600 K": [0.039, 0.39, 3.8, 31], "900 K": [0.036, 0.36, 3.5, 28]}}, "fermi_level_above_the_conduction_band_bottom_eV": {"300 K": [-0.09, -0.03, 0.05, 0.26], "600 K": [-0.24, -0.12, 0.01, 0.25], "900 K": [-0.41, -0.23, -0.04, 0.23]}, "conductivity_mass_in_electron_masses": {"300 K": [0.5, 0.5, 0.51, 0.58], "600 K": [0.52, 0.52, 0.53, 0.59], "900 K": [0.55, 0.55, 0.55, 0.61]}, "seebeck_mass_in_electron_masses": {"300 K": [1.3, 1.3, 1.3, 1.3], "600 K": [1.3, 1.3, 1.3, 1.4], "900 K": [1.3, 1.3, 1.3, 1.4]}, "highest_power_factor_over_relaxation_time_1e10_W_per_m_K2_s": {"300 K": 12, "600 K": 34, "900 K": 61}, "doping_at_that_power_factor_per_cm3": {"300 K": 1e+20, "600 K": 4e+20, "900 K": 7e+20}, "seebeck_coefficient_at_that_power_factor_microvolt_per_K": {"300 K": -130, "600 K": -136, "900 K": -134}, "gap_of_these_bands_eV": 2.04}, "ground_state": {"method": "r²SCAN+rVV10", "program": "our DFT code", "energy_above_hull_meV_per_atom": 0, "magnetic_order_without_4f_moments": "none"}, "notes_on_the_results": {"notes": ["The bands have a gap of 2.04 eV, against a gap of 2.20 eV without spin–orbit coupling. The 4f electrons of Tb are held in the core. That leaves out their moments, which would scatter the carriers, and their levels, which may lie in the gap and trap them.", "Within 0.3 eV of their bottom, the conduction bands have minima at the zone-boundary point k = (0, 0.5, 1) (3 valleys). Here k is in the reciprocal axes of the conventional cell. Valleys with a barrier of under 15 meV between them count as one."]}, "run_times": {"this_property": ["VASP, r²SCAN single point, 2 runs (4 atoms): 34 s (49 k-points, light settings) and 67 s (196 k-points) on 4 vCPUs (AMD EPYC).", "VASP, r²SCAN single point with band energies (4 atoms, 108 k-points, bands at 77 k-points): 2.4 min on 4 vCPUs (AMD EPYC).", "VASP, r²SCAN+SOC single point with band energies, 3 runs (4 atoms, 108 k-points): from 5.7 min (bands at 48 k-points) to 7.8 min (bands at 155 k-points) on 16 vCPUs (Intel Xeon), summing to 21 min.", "BoltzTraP2, band interpolation and Boltzmann transport (4 atoms, 4 bands, 299 irreducible k-points): 4 s on 4 vCPUs (Intel Xeon).", "BoltzTraP2, band interpolation and search for valleys (4 atoms, 4 bands, 299 irreducible k-points): 3 s on 4 vCPUs (Intel Xeon).", "Together these used 5.9 vCPU-hours."]}}